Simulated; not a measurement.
{"formula": "Sc5PdPt4", "space_group": "P4/mmm", "property": "optical response and colour of a metal", "method": {"name": "r²SCAN", "program": "dft", "known_error": "In our tests on 21 metals, its reflectance near 633 nm missed the measured one by 4 percentage points in the median, but by 19 to 28 in copper, TiN and AuAl₂, and in an earlier test by 38 in VN."}, "notes": ["The spectrum is that of independent particles, without local fields or spin–orbit coupling. The free electrons' damping isn't calculated, but taken as 0.1 eV. The transitions between bands are smeared by 0.1 eV, and their lifetimes, which would smooth peaks and dips, are left out.", "A reflectance is a flat surface's at normal incidence, and the colour is that of its mirror reflection in daylight. They and ε are means over polarisations. The film is free-standing and has that mean ε, and the sunlight is AM1.5G. The sphere is far smaller than the wavelength, and a value for a range is a mean over photon energy. The dip is the lowest clear local minimum from 390 to 750 nm, and its place is only rough.", "The lowest plasmon is taken as the first energy at which ε₁ rises through zero with an ε₂ under 2, or under 5 if that zero is sharp. The strongest peak of energy loss can lie far higher."], "structure": {"cell": {"a": 3.29, "c": 16.4}, "sites": [["Sc", "1a", 0, 0, 0], ["Sc", "2g", 0, 0, 0.1994], ["Sc", "2g", 0, 0, 0.3983], ["Pd", "1d", 0.5, 0.5, 0.5], ["Pt", "2h", 0.5, 0.5, 0.0997], ["Pt", "2h", 0.5, 0.5, 0.2995]], "relaxed_in": "r²SCAN", "starting_structure": "a calculated one from the Alexandria database"}, "values": {"unscreened_plasma_energy_of_free_electrons_eV": 6.61, "least_unscreened_plasma_energy_over_polarisations_eV": 5.95, "polarisation_of_plasmon_and_onset": "across c", "lowest_plasmon_eV": 2.63, "interband_onset_eV": null, "width_of_clear_window_above_plasmon_eV": 0.0, "reflectance_percent": {"450 nm": 15, "550 nm": 54, "633 nm": 59, "650 nm": 62}, "permittivity_at_633_nm": {"ε1": -5.7, "ε2": 6.9}, "dip_in_reflectance": {"wavelength_nm": 440, "reflectance_percent": 14}, "interband_ε2": {"0.5 eV": 16, "0.75 eV": 7.8, "1 eV": 8.9, "1.25 eV": 9.5, "1.5 eV": 6.8, "2 eV": 6.5, "3 eV": 2.8, "5 eV": 19}, "plasmonic_quality_−ε1/ε2_at_633_nm": 0.83, "colour_CIELAB": {"L*": 77, "a*": -7, "b*": 43, "C*": 44}, "sunlight_absorbed_by_an_opaque_piece_percent": 34, "daylight_through_a_10_nm_film_percent": 55, "width_of_hyperbolic_range_eV": 0.0, "absorption_of_a_small_sphere_in_water_um2_per_um3": {"400 to 700 nm": 33, "700 to 1350 nm": 5.3}, "mean_interband_ε2_from_800_to_2500_nm": 8.8}, "ground_state": {"method": "r²SCAN", "program": "dft", "energy_above_hull_meV_per_atom": 16, "magnetic_order": "none"}, "notes_on_the_results": {"notes": ["The free electrons' plasma energy is 6.61 eV (6.9 across c and 5.9 along c). The plasmon is given for light polarised across c, where the crystal conducts best. With the transitions between bands, the lowest plasmon lies at 2.63 eV, where that polarisation's ε₁ rises through zero and ε₂, with the free electrons' part, is 2.9. With such a loss a zero counts only if its width is under a fifth of its energy, and this one's width is 0.47 eV.", "Up to 8 eV, the mean ε₂ of the transitions between bands has a local peak of 22 at 4.8 eV. For light polarised across c, the ε₂ of the transitions between bands is already over 1 at 0.3 eV, the lowest energy that is looked at, so no onset is given. It is over 1 at the plasmon, so no clear window, in which it would stay under 1, opens there.", "Between 0.5 and 5 eV, a small sphere of it in water absorbs with its most prominent peak at 2.46 eV, where its cross-section for each volume is 62 μm² per μm³ and ε is −2.2 + 3.8i. The sphere's plasmon needs ε₁ near −3.5 and a small ε₂."]}, "run_times": {"this_property": ["r²SCAN single point with independent-particle optics (10 atoms, 507 k-points, 181 bands, k·p interpolation between the k-points): 2.8 min on 4 vCPUs (AMD EPYC)."]}}